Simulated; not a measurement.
{"formula": "HfPd5Sn", "space_group": "P4/mmm", "property": "band gap", "method": {"name": "HSE06, without phonons or spin–orbit coupling", "program": "dft", "known_error": "In our tests HSE06 closed several narrow gaps, of up to 0.3 eV, and an optical one of 0.75 eV. A zero can also be false where the real crystal has a lower symmetry."}, "values": {"band_gap_eV": 0.0, "band_gap_with_spin_orbit_eV": null}, "structure": {"cell": {"a": 4.039, "c": 7.383}, "sites": [["Hf", "1a", 0, 0, 0], ["Pd", "1c", 0.5, 0.5, 0], ["Pd", "4i", 0, 0.5, 0.2607], ["Sn", "1d", 0.5, 0.5, 0.5]], "relaxed_in": "r²SCAN", "starting_structure": "a guess, made by putting other elements into a known structure and scaling its cell"}, "ground_state": {"method": "r²SCAN", "program": "dft", "energy_above_hull_meV_per_atom": 24, "band_gap_eV": 0.0, "band_gap_with_spin_orbit_eV": 0.0, "magnetic_order": "none"}, "notes_on_the_results": {"notes": ["HSE06 with spin–orbit coupling wasn't run, since so plain a metal would have no gap with it either."]}, "run_times": {"this_property": ["HSE06 single point with band energies (7 atoms, 128 k-points, bands at 3 k-points): 20 s on 16 vCPUs (AMD EPYC)."]}}